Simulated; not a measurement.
{"formula": "RbOs2O6", "space_group": "Fd-3m", "property": "surface energy and work function", "of": {"face": "(2 1 0)", "terminations": ["RbO2, with O at 0.27 Å and Os2O2 at 0.53 Å beneath it as cut", "O, with Os2O2 at 0.26 Å beneath it as cut"]}, "method": {"name": "r²SCAN on a slab", "program": "dft", "known_error": "In our r²SCAN tests on four faces of Fe and Ni, work functions were 0.25 to 1.0 eV too low, and Fe's mean surface energy matched measurement; other magnets' are untested."}, "notes": ["The surface stress is rough: in our test on one face of a metal, it went from 0.8 to 1.9 N/m with the mesh and the thickness.", "The moments are sizes, for each element's outermost atoms, however deep those lie. Each is within a sphere whose radius is about 0.4 of its atom's shortest bond, so a change in that bond at the face changes the value by that alone.", "The cut breaks 24.5 Rb–O (3.04 to 3.64 Å) and 8.7 Os–O (1.90 to 1.92 Å) bonds per nm², for the two new faces together.", "The slab's two sides differ, so its energy and stress are their means, and any pair of numbers is in the order of the terminations.", "The slab is bare and stoichiometric. A learned potential (PET-OMat) chose its cut and starting positions, from which r²SCAN relaxed it, with its middle held. A reconstruction may have been missed, and no other thickness was tried.", "The values leave out spin–orbit coupling.", "The remaining notes are on the crystal's structure and ground state.", "Without a U, r²SCAN can turn an insulating oxide or halide with moments into a metal.", "The magnetic orders were compared without spin–orbit coupling, which is strong on Os, and can change which is lowest.", "r²SCAN can give a metal moments that are too large, or that the real one lacks, and can choose the wrong order."], "caution": "Some of these results are doubtful; see the notes after them.", "values": {"mean_surface_energy_J_per_m2": 0.79, "work_function_eV": [5.11, 5.51], "mean_tensile_surface_stress_averaged_over_directions_N_per_m": -0.3, "outer_atoms_move_out_from_slab_middle_A": [{"O": {"least": -0.15, "greatest": 0.72}, "Rb": -0.39}, {"O": -0.12}], "moment_within_spheres_of_topmost_atoms_μB": [{"Os": {"least": 0.07, "greatest": 0.52}}, {"Os": {"least": 0.01, "greatest": 0.5}}], "their_moment_within_spheres_in_the_crystal_μB": [{"Os": 0.66}, {"Os": 0.66}]}, "structure": {"origin_choice": 2, "cell": {"a": 10.113}, "sites": [["Rb", "8a", 0.125, 0.125, 0.125], ["Os", "16d", 0.5, 0.5, 0.5], ["O", "48f", 0.434, 0.125, 0.125]], "relaxed_in": "r²SCAN", "starting_structure": "a measured one from the Crystallography Open Database", "slab": {"atoms": 108, "thickness_A": 13.6, "surface_cell": {"a": 10.12, "b": 12.38, "gamma": 65.9}}}, "ground_state": {"method": "r²SCAN", "program": "dft", "energy_above_hull_meV_per_atom": 0, "magnetic_order": "antiferromagnetic"}, "notes_on_the_results": {"notes": ["Relaxing forms new Os–O bonds of 1.94 Å in place of severed ones.", "It moves O atoms by up to 1.8 Å, so the values are of a face that has rearranged, and may no longer end as it was cut.", "The slab was started in the crystal's magnetic order, and no other was tried, but the spins of some Os atoms near a face turned over.", "Another cut of this face gives 0.84 J/m², as the mean of its two sides.", "The remaining notes are on the crystal's structure and ground state.", "In its magnetic order, a distortion shifts atoms by up to 0.08 Å, which is averaged out in the structure that is given.", "Spin–orbit coupling takes the ground state's density of states at the Fermi level from 0.25 to 0.33 per eV per atom."]}, "run_times": {"this_property": ["The learned potential PET-OMat, first guess at the structure, which DFT may not use (36 atoms): 10 s on 4 vCPUs (AMD EPYC).", "The learned potential PET-OMat, screening and relaxations of candidate slabs, 4 runs: from 2.4 min (at most 96 atoms, 1 face) to 6.3 min (at most 163 atoms, 3 faces) on 16 vCPUs, summing to 15 min.", "r²SCAN relaxation in a fixed cell, 6 runs (spin-polarised, cell with vacuum): from 14 min (72 atoms, 18 k-points, 15 steps) to 63 min (108 atoms, 12 k-points, 20 steps) on 16 vCPUs, summing to 2.7 h.", "r²SCAN single point, 9 runs (spin-polarised): from 1.7 min (36 atoms, 448 k-points) to 19 min (108 atoms, 30 k-points, cell with vacuum) on 16 vCPUs (Intel Xeon), summing to 90 min.", "Together these used 71 vCPU-hours.", "These runs were for 6 cuts of its faces together."]}}